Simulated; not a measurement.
{"property": "capture of carriers at a defect's level", "host": "zinc-blende GaP", "formula": "GaP", "space_group": "F-43m", "defect": "Ir on a site of Ga", "symbol": "Ir_Ga", "level": "(0/-1)", "series": ["Capture at the levels of Ir_Ga in zinc-blende GaP", "Capture at the (0/-1) level of Ir_Ga in zinc-blende GaP, alone and with a neighbouring defect", "Capture at the (0/-1) level of defects on a site of Ga in zinc-blende GaP", "Capture at the (0/-1) level of Ir on a cation's site, in several hosts"], "method": "Every value is calculated by DFT, and not measured, in our plane-wave PAW DFT code. Each is under its method's name: the screened hybrid HSE06; DD-r²SCAN, which is r²SCAN with a share of 1/ε∞ = 0.107 of unscreened exact exchange; the middle-range hybrid HISS; or plain r²SCAN, whose gap is too narrow. The cell has 216 sites, on r²SCAN's lattice, with one mean-value k-point and smooth cutoffs centred on 330 eV (HSE06 and HISS) and 570 eV (DD-r²SCAN and r²SCAN). Each charge's start came from a search of many sites, shapes and spins in r²SCAN and HSE06. HSE06 relaxed those starts. To find two states that a downhill path joins, one charge's structure is then given the other charge and relaxed. Each method relaxed both states at those spins, and followed each along the line through the minima, with closed shells kept unpolarised. Lower electronic states were searched for at both minima's structures, and not at the other points. The points take a looser SCF tolerance than the default, which moved a test's energy by under 0.2 meV. Where the carrier leaves its orbital on the defect, the difference of the two curves is extended as a straight line. Levels have Kumagai and Oba's correction (Phys. Rev. B 89, 195205), and count from that method's own band edges. The ions beyond the cell are added, as a second vibration that a point charge displaces, to the relaxation energies, Huang–Rhys factors, light, barriers and cross-sections. Cross-sections follow Alkauskas, Yan and Van de Walle (Phys. Rev. B 90, 075202), on each method's anharmonic curves. All take HSE06's electron–phonon coupling with the bands within 26 meV of the edge, uncorrected for the cell's charge, and a point charge's Sommerfeld factor at HSE06's harmonic mean mass. That analysis is by our own code. There is no spin–orbit coupling, dispersion term, vibrational entropy or narrowing of the gap by vibrations.", "lab_check": {"result": "This kind missed most of the marks that were set before it was compared with measurements. Only its levels passed. The figures are HSE06's, mostly for Si, Ge and GaN, and no gate oxide or silicon nitride was checked.", "levels": "Passed in HSE06 and DD-r²SCAN, and missed in the other two. 55 of 57 were found, and missed by 0.13 eV on average (10% of the gap), and by up to 0.67. DD-r²SCAN's missed by 0.13, HISS's by 0.18 and r²SCAN's by 0.28. Differences within a host missed by 0.14 eV, which is 90% of their mean size, though those over 0.2 eV had the right sign in 93% of pairs. The only three in oxides (Ga₂O₃ and ZnO) were all about 0.4 eV too shallow (34 to 71% of their depth). HSE06's gaps of GaN and AlN are 8% too narrow, and the other hybrids' 5 to 16% too wide. Oxides' gaps may be further off.", "relaxation_energies": "Missed. 20 were too large by 0.17 eV on average (53% of the measured mean), as an offset and not a factor, and the other hybrids' were larger still. In GaN about 0.07 eV of that comes from how the measured ones are defined. Changes within a host were good to 28%, and those over 0.1 eV had the right sign in 96% of pairs. Ten phonon energies were 37% too low, largely as they leave out the ions beyond the cell.", "light": "Missed. All 16 energies were too low, by 0.45 eV on average (17%; DD-r²SCAN's missed by 12% and HISS's by 11%) and by up to 1.3 in ZnO, though changes over 0.2 eV within a host all had the right sign. Ten widths in GaN were within 11% on average, but their order was unreliable.", "cross_sections": "Missed badly. 30 of 44 got a value. The 16 that release under three times their relaxation energy were off by a median factor of 10, and by up to 10⁵. The other 14 were off by a median factor of about 6,000, and by up to 10¹⁰ or more, nearly all too low, as were all 7 at attractive centres.", "barriers": "Missed. The cross-sections' own had a value for only 11, which missed by 0.02 eV on average, or as much as their size. Of the 16 classical barriers on the curves, 8 were under 0.1 eV, and the rest were 0.12 to 2.3 eV. So a high barrier or a small cross-section here doesn't show that the real capture is slow."}, "known_error": "A random sample, of 69 levels of 25 defects, was repeated in HSE06 in a cell about twice as large, at one k-point. In gaps over 2 eV the levels moved by 0.3% of the gap on average, the relaxation energies by 1.5% of their mean and the barriers by 5% of theirs. In narrower gaps those were 1.3%, 7% and 27%, the last mostly in a few cases. Cross-sections typically moved under twofold, but at worst by over 10⁵ (in Ge). By the later, fuller set of those repeats, about one in nine distances between the minima, and one in seven Huang–Rhys factors, moved by 10% or more. Searching 26 crossings in all coordinates changed their barriers by about 20% of their mean, and lowered 5 by over 0.1 eV. In a small cell, VASP's HSE06 repeated 172 sums of the two relaxation energies to 0.3% of their mean in the wider gaps, and to 0.5% in the narrower. In one more it ended in another electronic state, and was 55% higher. A barrier that rests on an extended curve is rough. Searching 47 defects again, with three times the random moves, found a state that was over 0.1 eV lower at 5 of their 154 stable charges (3%), all in oxides.", "definitions": "Q is the mass-weighted distance along the straight line from the higher charge's minimum (x = 0) to the lower's (x = 1). A charge's relaxation energy is its energy at the other's structure above its own minimum. Its phonon energy is from the cell's curvature along Q about that minimum, and its Huang–Rhys factor counts the phonons in its relaxation. A barrier on the curves is the least classical energy at which the two states meet, with the carrier at its band's edge. Tunnelling or a crossing off the line can make a real activation energy far lower, and a repulsive centre's field adds to it. Marcus's is (released − λ)²/4λ, for the mean relaxation energy λ, where the two are within twofold. A capture is inverted if it releases more than the final charge's relaxation energy. Light's energies are vertical ones, between the level and that band's edge. They're given where they lie in the gap and both charges keep the carrier on the defect, and don't show that it glows. A width is at half height, for a Gaussian. It takes one vibration along the line for all those in the cell, and so is narrower than they would give wherever soft and stiff ones both take part. A cross-section is for direct capture by many phonons alone, into one final structure, and is the coefficient over √(3kT/m), with the density-of-states mass. It leaves out capture through excited or hydrogen-like states, other vibrations, Auger capture and light, so a real one can be far larger. The carrier is taken to be in its band, though many oxides trap holes by themselves. A host's atom between the sites, with an empty site beside it, has sometimes just swung aside by about 1 Å, with its bonds whole. A small v is a vacancy.", "notes_with_values_in_HSE06_unless_they_name_another_method": ["Some of these results are doubtful; see the notes after them."], "band_gap_eV": {"HSE06": 2.26, "DD-r²SCAN": 2.35, "HISS": 2.54, "r²SCAN": 1.85}, "level_above_valence_band_eV": {"HSE06": 1.25, "DD-r²SCAN": 1.25, "HISS": 1.4, "r²SCAN": 1.03}, "distance_between_the_minima_u½Å": {"HSE06": 1.81, "DD-r²SCAN": 3.22, "HISS": 1.83, "r²SCAN": 2.54}, "longest_move_of_an_atom_Å": {"HSE06": 0.09, "DD-r²SCAN": 0.14, "HISS": 0.09, "r²SCAN": 0.11}, "part_of_each_relaxation_energy_from_ions_beyond_the_cell_eV": 0.02, "states": [{"charge": 0, "net_spin_μB": 0, "structure_in_HSE06": "One Ir lies on a 4-fold site of Ga, with 4 P at 2.27 to 2.29 Å.", "relaxation_energy_eV": {"HSE06": 0.16, "DD-r²SCAN": 0.25, "HISS": 0.18, "r²SCAN": 0.17}, "phonon_energy_meV": {"HSE06": 19, "DD-r²SCAN": 15, "HISS": 20, "r²SCAN": 14}, "Huang_Rhys_factor": {"HSE06": 7.9, "DD-r²SCAN": 16.0, "HISS": 8.5, "r²SCAN": 10.0}}, {"charge": -1, "net_spin_μB": 1, "structure_in_HSE06": "One Ir lies on a 4-fold site of Ga, with 4 P at 2.27 to 2.29 Å.", "relaxation_energy_eV": {"HSE06": 0.16, "DD-r²SCAN": 0.17, "HISS": 0.18, "r²SCAN": 0.14}, "phonon_energy_meV": {"HSE06": 19, "DD-r²SCAN": 14, "HISS": 20, "r²SCAN": 13}, "Huang_Rhys_factor": {"HSE06": 7.6, "DD-r²SCAN": 11.0, "HISS": 8.2, "r²SCAN": 9.2}}], "electron_capture": {"reaction": "Ir_Ga(0) + e⁻ → Ir_Ga(-1)", "centre": "neutral", "energy_released_eV": {"HSE06": 1.01, "DD-r²SCAN": 1.1, "HISS": 1.15, "r²SCAN": 0.82}, "barrier_rests_on_an_extended_curve_in": "HSE06, HISS and r²SCAN", "barrier_on_the_curves_eV": {"DD-r²SCAN": "not found, as too few points count"}, "Marcus's_barrier_eV": {"HSE06": 1.13, "DD-r²SCAN": 0.96, "HISS": 1.31, "r²SCAN": 0.73}, "emitted_light_eV": {"HSE06": 0.85, "DD-r²SCAN": 0.93, "HISS": 0.97, "r²SCAN": 0.68}, "its_width_at_0_K_eV": {"HSE06": 0.14, "DD-r²SCAN": 0.11, "HISS": 0.15, "r²SCAN": 0.12}, "absorbed_light_that_frees_the_carrier_eV": {"HSE06": 1.17, "DD-r²SCAN": 1.35, "HISS": 1.33, "r²SCAN": 0.99}, "doubts_on_the_cross_section": "In HSE06 the capture releases over three times its relaxation energy, where one vibration gives far too little, and other routes usually take over.", "direct_multiphonon_cross_section_at_300_K_cm²": {"HSE06": "under 1e-24", "HISS": "under 1e-24", "r²SCAN": "under 1e-24"}, "in_HSE06": {"coupling_eV_per_u½Å": 0.0058, "coupling_taken_at": "Ir_Ga(-1)", "Sommerfeld_factor_at_300_K": 1.0}}, "hole_capture": {"reaction": "Ir_Ga(-1) + h⁺ → Ir_Ga(0)", "centre": "attractive", "energy_released_eV": {"HSE06": 1.25, "DD-r²SCAN": 1.25, "HISS": 1.4, "r²SCAN": 1.03}, "barrier_rests_on_an_extended_curve_in": "HSE06, DD-r²SCAN, HISS and r²SCAN", "barrier_on_the_curves_eV": {"HSE06": "over 0.6", "HISS": "over 0.6", "r²SCAN": "1.2 to over 2.5, by where the extension begins"}, "Marcus's_barrier_eV": {"HSE06": 1.87, "DD-r²SCAN": 1.31, "HISS": 2.07, "r²SCAN": 1.24}, "emitted_light_eV": {"HSE06": 1.09, "DD-r²SCAN": 1.01, "HISS": 1.21, "r²SCAN": 0.86}, "its_width_at_0_K_eV": {"HSE06": 0.15, "DD-r²SCAN": 0.14, "HISS": 0.16, "r²SCAN": 0.13}, "absorbed_light_that_frees_the_carrier_eV": {"HSE06": 1.41, "DD-r²SCAN": 1.42, "HISS": 1.57, "r²SCAN": 1.17}, "doubts_on_the_cross_section": "An attractive centre often captures much faster through its hydrogen-like states.", "direct_multiphonon_cross_section_at_300_K_cm²": {"DD-r²SCAN": "under 1e-24"}, "in_HSE06": {"coupling_eV_per_u½Å": 0.011, "coupling_taken_at": "Ir_Ga(0)", "Sommerfeld_factor_at_300_K": 6.8}}, "agreement_between_methods": {"the_level_lies": {"in the gap's upper half": "HSE06, DD-r²SCAN, HISS and r²SCAN"}, "the_electron's_capture_is": {"inverted": "HSE06, DD-r²SCAN, HISS and r²SCAN"}, "the_hole's_capture_is": {"inverted": "HSE06, DD-r²SCAN, HISS and r²SCAN"}, "range_of_λ_among_the_hybrids_as_percent_of_its_mean": 27}, "atoms_in_HSE06": {"orbital_that_takes_the_carrier": "By Löwdin's projections at x = 0.5 and one k-point, which can make like atoms differ, it has 34% on Ir1 (mostly d), 15% on P2 (mostly p) and 15% on P3 (mostly p), and 5% on the half of the atoms that is furthest from the defect.", "bonds_and_near_distances_that_change_most_Å_from_0_to_-1": ["Ga5–P2 2.402 → 2.343", "Ga6–P3 2.402 → 2.343", "Ga4–P4 2.390 → 2.362", "Ga2–P4 2.390 → 2.363", "Ga3–P1 2.405 → 2.378", "Ga1–P1 2.405 → 2.378"], "columns": "atom | place at x = 0, in Å from the defect's middle | move to x = 1, in Å | moments at x = 0 and 1, in μB | Bader charges likewise", "nearest_atoms": ["Ir1 | 0.00 0.00 0.00 | 0.00 0.00 0.05 | 0.00 0.46 | -0.22 -0.25", "P1 | 1.45 -1.45 -0.97 | -0.02 0.02 0.00 | 0.00 0.03 | -0.69 -0.69", "P4 | -1.45 1.44 -1.03 | 0.02 -0.02 0.00 | 0.00 0.04 | -0.76 -0.75", "Ga1 | 2.73 -0.05 -2.45 | -0.01 -0.01 0.03 | 0.00 0.02 | 0.94 0.94", "Ga2 | -0.01 2.71 -2.47 | -0.01 -0.01 0.03 | 0.00 0.02 | 0.95 0.95", "Ga3 | 0.05 -2.73 -2.45 | 0.01 0.01 0.03 | 0.00 0.02 | 0.94 0.94", "Ga4 | -2.71 0.01 -2.47 | 0.01 0.01 0.03 | 0.00 0.02 | 0.95 0.95", "Ga5 | 2.71 2.67 0.20 | 0.04 0.04 0.03 | 0.00 0.03 | 0.94 0.95", "Ga6 | -2.67 -2.71 0.20 | -0.04 -0.04 0.03 | 0.00 0.03 | 0.94 0.95"]}, "curves_in_HSE06": {"columns": "x | Q in u½Å | the cell's energy in eV above its own minimum, of Ir_Ga(0) | of Ir_Ga(-1). Brackets mark a point that the curve leaves out, as one charge's electrons are changing their state there or before it, and a dash one that wasn't obtained.", "points": ["-4.65 | -8.43 | 2.562 | –", "-3.32 | -6.02 | 1.380 | –", "-2.13 | -3.86 | 0.589 | –", "-1.01 | -1.84 | 0.137 | (0.434)", "0.00 | 0.00 | 0.000 | 0.133", "0.25 | 0.45 | 0.009 | 0.075", "0.50 | 0.91 | 0.034 | 0.034", "0.75 | 1.36 | 0.077 | 0.008", "1.00 | 1.81 | 0.138 | 0.000", "2.02 | 3.66 | 0.567 | 0.144", "3.07 | 5.56 | 1.321 | 0.608", "4.11 | 7.46 | (1.840) | (1.109)", "6.19 | 11.22 | – | (3.250)"]}, "host_crystal": {"primitive_cell_Å": ["2.7260 -2.7260 0.0000", "-2.7260 0.0000 -2.7260", "2.7260 2.7260 0.0000"], "supercell_matrix": [[-3, -6, -3], [-3, 0, 3], [-3, 0, -3]], "nearest_image_Å": 16.4, "means_over_directions_in_r²SCAN": {"optical_permittivity": 9.38, "static_permittivity": 11.4, "mean_longitudinal_optical_phonon_meV": 49}, "masses_of_one_band_and_valley_in_HSE06": {"electron": {"density_of_states": 0.38, "harmonic_mean": 0.3}, "hole": {"density_of_states": 0.66, "harmonic_mean": 0.23}}}, "notes_on_the_results": {"notes_with_values_in_HSE06_unless_they_name_another_method": ["In the search for starts Ir_Ga(0) had another spin within 0.1 eV, so its spin is undecided.", "At the other charge's structure Ir_Ga(0) has a lower electronic state than the one whose values are given: by 0.11 eV in DD-r²SCAN (net spin 2 μB).", "This Ir_Ga(-1) lies 0.09 eV above the lowest that was found at that charge, which has a net spin of 3 μB against this one's 1. The level between the two charges' lowest states is at 1.16 eV from the valence band's edge.", "At its own structure Ir_Ga(-1) has a lower electronic state than the one whose values are given: by 0.03 eV in DD-r²SCAN (net spin 3 μB).", "One carrier changes the net spin by only 1 μB, so no single capture joins the two charges' lowest states.", "In r²SCAN the range of the hole's barrier includes an extension from a point at which two orbitals seem to mix, which tends to be too high.", "In this host bonds that should be equal can come out slightly unequal. "]}, "run_times": ["HSE06 relaxation and search for lower electronic states in our DFT code, 3 runs (216 atoms): 41 to 63 s each on one H100.", "HSE06 in our DFT code: both charges' relaxations, the points of both curves, and the searches for lower electronic states (216 atoms): 384 s on one H100.", "HSE06 relaxation of the perfect supercell, and band edges in the primitive cell, in our DFT code (216 atoms): 15 s on one H200.", "HSE06 electron–phonon couplings with the band edges in our DFT code (216 atoms): 322 s on one H100.", "DD-r²SCAN in our DFT code: both charges' relaxations, the points of both curves, and the searches for lower electronic states (216 atoms): 1,648 s on one H100.", "DD-r²SCAN relaxation of the perfect supercell, and band edges in the primitive cell, in our DFT code (216 atoms): 18 s on one H100.", "HISS in our DFT code: both charges' relaxations, the points of both curves, and the searches for lower electronic states (216 atoms): 517 s on one H100.", "HISS relaxation of the perfect supercell, and band edges in the primitive cell, in our DFT code (216 atoms): 50 s on one H200.", "r²SCAN in our DFT code: both charges' relaxations, the points of both curves, and the searches for lower electronic states (216 atoms): 4,331 s on 32 vCPUs (AMD EPYC).", "r²SCAN relaxation of the perfect supercell, and band edges in the primitive cell, in our DFT code (216 atoms): 66 s on 32 vCPUs (AMD EPYC 9755)."]}